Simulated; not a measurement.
{"formula": "C19H15BrN2O", "space_group": "P-1", "property": "effective masses", "method": {"name": "r²SCAN+rVV10 without spin–orbit coupling or phonons, as the bare bands' conductivity masses, averaged over each edge's carriers at 300 K", "program": "The DFT code and BoltzTraP2 26.3.1"}, "notes": ["A carrier's mass is the harmonic mean over directions.", "The distance to the next band is the least at one k-point, among the states within 0.1 eV of the edge.", "A density-of-states mass gives the effective density of states at 300 K, and can lie under the conductivity mass where a band isn't parabolic.", "Coordinates of k are in the reciprocal axes of the conventional cell."], "caution": "The crystal's structure or ground state is in some doubt; see the notes after the results.", "structure": {"cell": {"a": 8.498, "b": 8.918, "c": 10.985, "alpha": 68.74, "beta": 86.05, "gamma": 80.13}, "sites": [["C", "2i", 0.0146, 0.1819, 0.397], ["C", "2i", 0.0146, 0.2197, 0.1309], ["C", "2i", 0.016, 0.2429, 0.9919], ["C", "2i", 0.1289, 0.778, 0.7978], ["C", "2i", 0.1358, 0.7082, 0.0813], ["C", "2i", 0.1275, 0.7969, 0.6677], ["C", "2i", 0.1254, 0.3943, 0.7092], ["C", "2i", 0.1677, 0.7967, 0.1566], ["C", "2i", 0.1575, 0.1755, 0.3293], ["C", "2i", 0.1603, 0.1909, 0.1982], ["C", "2i", 0.1795, 0.4318, 0.5814], ["C", "2i", 0.1883, 0.2485, 0.8067], ["C", "2i", 0.2472, 0.5751, 0.0778], ["C", "2i", 0.2948, 0.3206, 0.5492], ["C", "2i", 0.3093, 0.754, 0.2254], ["C", "2i", 0.3064, 0.1359, 0.7747], ["C", "2i", 0.3556, 0.1737, 0.6439], ["C", "2i", 0.3877, 0.5307, 0.1488], ["C", "2i", 0.4197, 0.6202, 0.2223], ["H", "2i", 0.0144, 0.1698, 0.4988], ["H", "2i", 0.0374, 0.4807, 0.7359], ["H", "2i", 0.0809, 0.8991, 0.1609], ["H", "2i", 0.1336, 0.547, 0.5072], ["H", "2i", 0.2404, 0.7658, 0.8448], ["H", "2i", 0.2232, 0.5045, 0.0209], ["H", "2i", 0.2699, 0.1563, 0.3776], ["H", "2i", 0.2713, 0.187, 0.0449], ["H", "2i", 0.3334, 0.8239, 0.2827], ["H", "2i", 0.3374, 0.3506, 0.4492], ["H", "2i", 0.3417, 0.9755, 0.9626], ["H", "2i", 0.4436, 0.0854, 0.6193], ["H", "2i", 0.4761, 0.9347, 0.8507], ["H", "2i", 0.4713, 0.4247, 0.1474], ["H", "2i", 0.5291, 0.5856, 0.2779], ["O", "2i", 0.3014, 0.1785, 0.1379], ["N", "2i", 0.155, 0.2143, 0.9395], ["N", "2i", 0.3681, -0.0087, 0.8683], ["Br", "2i", 0.3252, 0.7887, 0.5765]], "relaxed_in": "r²SCAN+rVV10", "starting_structure": "a measured one from the Crystallography Open Database"}, "values": {"electron_mass_mₑ": 4.6, "electron_masses_by_direction_mₑ": {"at 12° from the normal to the ab plane": 1.8, "at 17° from b": 22, "at 5° from a": 23}, "electron_density_of_states_mass_mₑ": 5.7, "effective_density_of_conduction_states_at_300_K_per_cm3": 3.4e+20, "conduction_bottom_at": "zone-boundary point k = (0.5, 0.5, 0.5)", "distance_to_the_next_conduction_band_eV": 0.05, "hole_mass_mₑ": 5.3, "hole_masses_by_direction_mₑ": {"at 7° from [1−11]": 2.6, "at 23° from [11−1]": 8.3, "at 17° from [011]": 17}, "hole_density_of_states_mass_mₑ": 4.7, "effective_density_of_valence_states_at_300_K_per_cm3": 2.6e+20, "valence_top_at": "zone-boundary point k = (0.5, 0.5, 0)", "distance_to_the_next_valence_band_eV": 0.04}, "ground_state": {"method": "r²SCAN+rVV10", "program": "dft", "energy_above_hull_meV_per_atom": 228, "magnetic_order": "none"}, "notes_on_the_results": {"notes": ["The remaining notes are on the crystal's structure and ground state.", "Its volume ends 6% smaller than in the measured structure from which it began. The calculation leaves out thermal and zero-point expansion.", "In our tests on crystals of molecules, so narrow a gap in r²SCAN+rVV10 was typically 25 to 40% narrower than HSE06's, which may itself be too narrow."], "on_the_method": {"known_error": "We have no test on crystals of molecules or on bands as narrow as its electrons' and holes', whose masses depend strongly on the functional, and whose real carriers often hop as small polarons."}}, "run_times": {"this_property": ["r²SCAN+rVV10 single point with band energies, 5 runs (76 atoms, 18 k-points): from 28 s (bands at 42 k-points) to 1.8 min (bands at 320 k-points) on 16 vCPUs, summing to 5.8 min.", "BoltzTraP2, band interpolation and Boltzmann transport (76 atoms, 4 bands, 373 irreducible k-points): 3 s on 4 vCPUs (Intel Xeon).", "Together these used 93 vCPU-minutes."]}}